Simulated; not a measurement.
{"formula": "Hf3O3N2", "space_group": "Cm", "property": "orbital make-up of the electronic states", "method": {"name": "r²SCAN, with Löwdin's projections of the states", "program": "our DFT code", "known_error": "In our tests on 61 crystals, our DFT code and VASP agreed within 0.05 eV on a centre and 1 point on a share nine times in ten, but another choice of orbitals often changes a share by 10 to 60% of itself, and typically moves a centre by 0.1 eV, or by 0.3 for an early metal's d and 0.7 for a metal's p."}, "notes": ["Our DFT code projects the states on free atoms' orbitals, made orthogonal by Löwdin's method, and our own script averages over energy, so counts and shares are approximate.", "A shell's centre is the mean energy of the middle 80% of its filled states, over all its element's atoms, and its marks are the means around their 10% and 90% points. Its count includes its share of the bonds, so a formally empty shell has one too.", "What a shell has below the lowest energy that is counted, as in the 2s bands of N, O and F, is left out, so its count can be short.", "Energies are from the valence-band top, and states are counted down to −12 eV. A shell may have gaps between its marks, so its centre is a mean and needn't be a level. Weight in a distant band can pull a mark far out, and the centre too.", "The shares of the highest filled and the lowest empty state are means over any states that are degenerate with them. Those within 0.3 eV can differ, since a flatter band nearby can outweigh that state.", "The rest of the states lies in shells that aren't named, such as most elements' outer s, or in no orbital, as between the atoms. Most metals' empty p shells aren't projected on, so their neighbours' counts and shares take in part of that weight.", "These states are calculated without spin–orbit coupling, which would split Hf 5d.", "The remaining notes are on the crystal's structure and ground state.", "The gap in r²SCAN is typically 20 to 30% too narrow, by our tests."], "caution": "The crystal's structure or ground state is in some doubt; see the notes after the results.", "values": {"filled_shells": {"Hf 5d": {"electrons_per_atom": 1.8, "centre_eV": -3.5, "lower_mark_eV": -5.3, "upper_mark_eV": -1.3}, "O 2p": {"electrons_per_atom": 4.9, "centre_eV": -3.63, "lower_mark_eV": -5.3, "upper_mark_eV": -1.7}, "N 2p": {"electrons_per_atom": 4.2, "centre_eV": -1.85, "lower_mark_eV": -4.1, "upper_mark_eV": -0.4}}, "shares_within_0.3_eV_of_the_valence_band_top_percent": {"N 2p": 76, "O 2p": 11, "Hf 5d": 8, "the rest": 5}, "shares_within_0.3_eV_of_the_conduction_band_bottom_percent": {"Hf 5d": 92, "O 2p": 4, "N 2p": 3, "the rest": 2}, "shares_of_the_highest_filled_state_percent": {"N 2p": 79, "O 2p": 10, "Hf 5d": 6, "the rest": 5}, "shares_of_the_lowest_empty_state_percent": {"Hf 5d": 99, "the rest": 1}}, "structure": {"cell": {"a": 10.465, "b": 4.037, "c": 10.541, "beta": 90.37}, "sites": [["Hf", "2a", 0, 0, 0], ["Hf", "2a", 0.0023, 0, 0.378], ["Hf", "2a", 0.0527, 0, 0.6809], ["Hf", "2a", 0.6686, 0, 0.1891], ["Hf", "2a", 0.7135, 0, 0.5004], ["Hf", "2a", 0.7164, 0, 0.8716], ["O", "2a", 0.1076, 0, 0.1846], ["O", "2a", 0.1689, 0, 0.866], ["O", "2a", 0.8147, 0, 0.3211], ["O", "2a", 0.8191, 0, 0.0563], ["O", "2a", 0.9043, 0, 0.5531], ["O", "2a", 0.9083, 0, 0.8248], ["N", "2a", 0.1591, 0, 0.5114], ["N", "2a", 0.5565, 0, 0.3553], ["N", "2a", 0.5621, 0, 0.0102], ["N", "2a", 0.6225, 0, 0.6931]], "relaxed_in": "r²SCAN", "starting_structure": "a calculated one from the Alexandria database"}, "ground_state": {"method": "r²SCAN", "program": "our DFT code", "energy_above_hull_meV_per_atom": 20, "magnetic_order": "none"}, "notes_on_the_results": {"notes": ["The remaining notes are on the crystal's structure and ground state.", "The crystal lies 20 meV per atom above another structure of this formula, one from our own calculations in space group Cmc2_1."]}, "run_times": {"this_property": ["Our DFT code, r²SCAN single point with density of states (16 atoms, 147 k-points, 1,350-point k-mesh for the density of states): 1.8 min on 16 vCPUs (AMD EPYC)."]}}